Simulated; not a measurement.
{"formula": "HfNbO4", "space_group": "Cmmm", "property": "band gap", "method": {"name": "HSE06, without phonons or spin–orbit coupling", "program": "dft", "known_error": "In our one test on a magnet of a 4d or 5d metal HSE06's gap was about 2 eV wider than the measured one, and in 44 magnetic insulators of 3d metals it missed by 0.7 eV on average."}, "notes": ["Whether the gap is direct is judged in the zone of the magnetic cell, which is twice as large as the crystal's primitive cell and folds its bands.", "An atomic sphere holds only a third to three quarters of a 4d or 5d ion's spin.", "The remaining notes are on the crystal's structure and ground state.", "r²SCAN can choose the wrong magnetic order, or give one to a crystal that really has none."], "caution": "Some of these results are doubtful; see the notes after them.", "values": {"band_gap_eV": 1.51, "gap_type": "indirect", "least_direct_gap_eV": 1.69, "band_gap_with_spin_orbit_eV": null, "sizes_of_the_largest_moments_within_atomic_spheres_μB": {"Nb": 0.5}}, "structure": {"cell": {"a": 6.782, "b": 6.834, "c": 3.181}, "sites": [["Hf", "2a", 0, 0, 0], ["Nb", "2c", 0.5, 0, 0.5], ["O", "4h", 0.1982, 0, 0.5], ["O", "4i", 0, 0.3057, 0]], "relaxed_in": "r²SCAN", "starting_structure": "a calculated one from the Alexandria database"}, "ground_state": {"method": "r²SCAN", "program": "dft", "energy_above_hull_meV_per_atom": 97, "band_gap_eV": 0.26, "band_gap_with_spin_orbit_eV": 0.27, "magnetic_order": "antiferromagnetic"}, "notes_on_the_results": {"notes": ["HSE06 can hold up moments and open a false gap in a compound of a 4d or 5d metal that is really a metal, as many ruthenates and molybdates are.", "HSE06 with spin–orbit coupling isn't set up here for magnets. The change that the coupling makes in r²SCAN would leave a gap of 1.51 eV, but what it does to this partly filled shell there needn't hold in HSE06.", "The remaining notes are on the crystal's structure and ground state.", "Another structure of this formula, one from the Materials Project in space group C2/c, lies 6 meV per atom below the crystal.", "In its magnetic order, a distortion strains the crystal by up to 0.8% and shifts atoms by up to 0.05 Å, which is averaged out in the structure that is given."]}, "run_times": {"this_property": ["HSE06 single point with band energies, 4 runs (12 atoms, 70 k-points, spin-polarised): from 39 s (bands at 21 k-points) to 72 s (bands at 20 k-points) on 16 vCPUs (AMD EPYC), summing to 3.8 min."]}}